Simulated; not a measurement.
{"material": "P4₂/mnm IrO₂(110) on P4/nmm ZrS(001)", "family": "joints between two conductors", "design": {"substrate": "ZrS", "film": "IrO2", "fit": 1}, "method": "One abrupt interface between two stoichiometric slabs in vacuum, at 0 K, with the film strained to the substrate. Indices are on the axes of each space group's standard setting. Each crystal was relaxed beforehand in r²SCAN+rVV10 in VASP. The learned potential PET-MAD ranked its faces and endings, and with D3 chose the arrangement, and but for magnetic metals and some other magnets set the film's thinning and inner displacements and each slab's far face, which DFT holds as they are. r²SCAN+rVV10 in our DFT code (PAW, 480 eV, dipole correction) relaxed up to 6 Å on each side of the interface, and the same atoms of each slab alone, for up to three pairs of endings. The values are those of the pair with the highest work of separation less the cost of its two cuts, which is the potential's less what the bare slabs gain in DFT.", "check_against_measurements": {"summary": "The works were compared with published values for 30 pairs. The 6 pairs of solid elements, whose values rest on estimated surface energies, were 0.27 J/m² off (root mean square), but the 24 of a metal on a carbide, nitride or boride, mostly measured as liquid drops and then raised by 28% (the median by which the solid metals' calculated surface energies exceed their liquids' measured surface tensions), were 1.3 J/m² too high on average, and their differences hardly beat predicting none (1.15 against 1.26 J/m²). The work functions of 41 faces, nearly all of elements, were 0.31 eV off, and 0.11 eV too low on average. Works between other compounds, and the distance, are unchecked. About a fifth of the library was added after this comparison: most of its magnets, ordered alloys and semimetals, every crystal of over 24 atoms, and those with Pr, Nd or a noble gas.", "properties": {"work of separation": {"bar": "missed, with an error in a change of 1.18 J/m², against a bar of 0.45 and 1.44 for predicting no change", "least_change_taken_as_resolved": "1.45 J/m²"}, "contact potential": {"bar": "missed, with an error in a change of 0.41 eV, against a bar of 0.30 and 0.82 for predicting no change", "least_change_taken_as_resolved": "0.45 eV"}}}, "warnings": ["Nothing tests how far the two crystals would react in time, or whether this interface could be grown. Other faces, endings or oxygen contents can give very different values."], "caution": "Some of these results are doubtful; see the notes after them.", "substrate": {"formula": "ZrS", "space_group": "P4/nmm", "lattice_lengths_A": [3.592, 3.592, 5.526], "face": "(001)", "cells_in_the_ending": 1, "outer_planes_before_relaxing": "S, Zr at 0.6 Å, Zr at 2.7 Å", "on_the_relaxed_bare_face": "each element's outermost atom lies at a depth of 0.0 Å for S and 0.7 Å for Zr", "bare_work_function_eV": 3.33}, "film": {"formula": "IrO2", "space_group": "P4_2/mnm", "lattice_lengths_A": [4.47, 4.47, 3.159], "face": "(110)", "cells_in_the_ending": 1, "outer_planes_before_relaxing": "O, Ir₂O₂ at 1.2 Å, O at 2.4 Å", "on_the_relaxed_bare_face": "each element's outermost atom lies at a depth of 0.0 Å for O and 1.1 Å for Ir", "note": "The lattice lengths are the unstrained crystal's, and the bare levels the strained film's.", "bare_work_function_eV": 6.1}, "fit": "5 cells of IrO₂(110) on 8 of ZrS(001), with [1-11] along [100], in 103.2 Å² and 216 atoms; the film is strained by +1.7% and +1.6% in the plane and −0.5% along its normal", "values": {"work_of_separation_J_per_m2": 3.06, "shortest_distance_across_A": 2.02, "contact_potential_eV": 2.78}, "standard_errors": {}, "definitions": {"work_of_separation_J_per_m2": "The energy to part the interface into two relaxed slabs, with the film still strained.", "shortest_distance_across_A": "The shortest distance between an atom of the substrate and one of the film.", "contact_potential_eV": "The film's work function less the substrate's, on the bare faces that join."}, "search": ["the learned potential PET-MAD, with D3's dispersion, relaxed 32 placings, and has a work of separation of 2.88 J/m² for this one", "ZrS ends, before relaxing and in one cell of its face, in S, Zr at 0.6 Å, Zr at 2.7 Å", "IrO₂ ends, before relaxing and in one cell of its face, in O, Ir₂O₂ at 1.2 Å, O at 2.4 Å"], "other_endings": [], "bonding": "shortest distance across 2.02 Å (O–Zr, the film's atom first); contacts within 1.17 times their covalent radii and 0.7 Å of both atoms' shortest: O–Zr 14.5 per nm² at 2.02–2.67 Å, Ir–S 1.9 per nm² at 2.48–2.57 Å, Ir–Zr 5.8 per nm² at 2.51–3.38 Å", "structure": {"cell_A": [[7.184, 0.0, 0.0], [0.0, 14.368, 0.0], [0.0, 0.0, 43.2]], "symbols": "S Zr Zr S S Zr Zr S S Zr Zr S S Zr Zr S S Zr Zr S S Zr Zr S S Zr Zr S S Zr Zr S S Zr Zr S S Zr Zr S S Zr Zr S S Zr Zr S S Zr Zr S S Zr Zr S S Zr Zr S S Zr Zr S S Zr Zr S S Zr Zr S S Zr Zr S S Zr Zr S S Zr Zr S S Zr Zr S S Zr Zr S S Zr Zr S O Ir Ir O O O O Ir Ir O O O O Ir Ir O O O O Ir Ir O O O O Ir Ir O O O O Ir Ir O O O O Ir Ir O O O O Ir Ir O O O O Ir Ir O O O O Ir Ir O O O O Ir Ir O O O O Ir Ir O O O O Ir Ir O O O O Ir Ir O O O O Ir Ir O O O O Ir Ir O O O O Ir Ir O O O O Ir Ir O O O O Ir Ir O O O O Ir Ir O O O", "substrate_atoms": 96, "positions_from_the_learned_potential_A": [[1.79, 14.36, 7.48], [7.18, 1.79, 8.2], [1.8, 14.36, 10.14], [0.0, 1.79, 10.85], [1.8, 0.0, 13.17], [0.0, 1.8, 13.79], [1.8, 0.0, 15.86], [0.0, 1.8, 16.48], [1.71, 0.05, 18.74], [6.93, 2.04, 19.16], [1.87, 0.13, 22.98], [6.75, 1.41, 21.77], [1.79, 3.58, 7.48], [7.18, 5.38, 8.2], [1.8, 3.58, 10.14], [0.0, 5.38, 10.85], [1.8, 3.59, 13.17], [0.0, 5.39, 13.79], [1.8, 3.59, 15.86], [0.0, 5.39, 16.48], [1.76, 3.7, 18.66], [7.0, 5.37, 19.08], [0.86, 3.43, 22.79], [0.93, 5.58, 21.39], [1.79, 7.17, 7.48], [7.18, 8.97, 8.2], [1.8, 7.17, 10.14], [0.0, 8.97, 10.85], [1.8, 7.18, 13.17], [0.0, 8.98, 13.79], [1.8, 7.18, 15.86], [0.0, 8.98, 16.48], [1.78, 7.19, 18.64], [7.0, 8.88, 19.13], [2.13, 7.39, 22.98], [0.84, 9.08, 21.38], [1.79, 10.77, 7.48], [7.18, 12.56, 8.2], [1.8, 10.77, 10.14], [0.0, 12.56, 10.85], [1.8, 10.78, 13.17], [0.0, 12.57, 13.79], [1.8, 10.78, 15.86], [0.0, 12.57, 16.48], [1.76, 10.69, 18.64], [7.1, 12.46, 19.14], [2.62, 11.02, 22.57], [0.6, 12.56, 21.65], [5.38, 14.36, 7.48], [3.59, 1.79, 8.2], [5.39, 14.36, 10.14], [3.59, 1.79, 10.85], [5.39, 0.0, 13.17], [3.59, 1.8, 13.79], [5.39, 0.0, 15.86], [3.59, 1.8, 16.48], [5.37, 0.02, 18.67], [3.67, 1.96, 19.01], [5.84, 13.64, 23.2], [2.66, 1.99, 21.38], [5.38, 3.58, 7.48], [3.59, 5.38, 8.2], [5.39, 3.58, 10.14], [3.59, 5.38, 10.85], [5.39, 3.59, 13.17], [3.59, 5.39, 13.79], [5.39, 3.59, 15.86], [3.59, 5.39, 16.48], [5.2, 3.74, 20.15], [3.22, 5.55, 20.1], [4.54, 2.99, 22.79], [4.03, 5.63, 22.57], [5.38, 7.17, 7.48], [3.59, 8.97, 8.2], [5.39, 7.17, 10.14], [3.59, 8.97, 10.85], [5.39, 7.18, 13.17], [3.59, 8.98, 13.79], [5.39, 7.18, 15.86], [3.59, 8.98, 16.48], [5.08, 7.15, 19.33], [3.3, 8.95, 20.06], [6.08, 7.34, 21.81], [4.31, 8.96, 22.62], [5.38, 10.77, 7.48], [3.59, 12.56, 8.2], [5.39, 10.77, 10.14], [3.59, 12.56, 10.85], [5.39, 10.78, 13.17], [3.59, 12.57, 13.79], [5.39, 10.78, 15.86], [3.59, 12.57, 16.48], [5.2, 10.63, 19.09], [3.53, 12.52, 19.11], [5.92, 10.73, 21.71], [4.12, 12.94, 21.45], [0.24, 14.15, 35.72], [3.13, 12.7, 34.51], [0.98, 1.21, 34.6], [2.76, 0.32, 34.64], [4.94, 13.6, 34.63], [0.26, 14.14, 33.36], [3.14, 12.7, 32.6], [0.27, 14.14, 31.42], [3.86, 14.13, 31.41], [5.64, 13.25, 31.42], [2.08, 0.65, 31.42], [3.14, 12.7, 30.21], [0.27, 14.13, 29.45], [3.14, 12.7, 28.29], [1.0, 1.21, 28.27], [2.77, 0.32, 28.27], [4.96, 13.58, 28.26], [0.29, 14.12, 27.15], [3.09, 12.71, 26.34], [0.31, 14.12, 25.12], [3.87, 14.11, 25.16], [5.66, 13.26, 25.24], [2.12, 0.62, 25.02], [2.85, 12.77, 23.85], [1.68, 2.65, 35.72], [4.57, 1.21, 34.51], [2.41, 4.08, 34.6], [4.2, 3.19, 34.64], [6.37, 2.1, 34.63], [1.7, 2.64, 33.36], [4.58, 1.2, 32.6], [1.7, 2.64, 31.42], [5.3, 2.64, 31.41], [7.07, 1.75, 31.42], [3.52, 3.53, 31.42], [4.58, 1.2, 30.21], [1.71, 2.64, 29.45], [4.59, 1.21, 28.28], [2.43, 4.07, 28.23], [4.21, 3.19, 28.24], [6.41, 2.09, 28.26], [1.76, 2.64, 27.06], [4.58, 1.23, 26.32], [1.8, 2.6, 24.91], [5.45, 2.58, 25.12], [0.01, 1.72, 25.28], [3.66, 3.51, 24.73], [4.69, 1.07, 23.79], [3.12, 5.53, 35.72], [6.0, 4.08, 34.51], [3.85, 6.96, 34.6], [5.63, 6.06, 34.64], [0.63, 4.98, 34.63], [3.14, 5.52, 33.36], [6.01, 4.08, 32.6], [3.14, 5.51, 31.42], [6.73, 5.51, 31.41], [1.32, 4.62, 31.42], [4.96, 6.4, 31.42], [6.02, 4.08, 30.21], [3.14, 5.51, 29.45], [6.02, 4.08, 28.25], [3.85, 6.95, 28.21], [5.63, 6.06, 28.24], [0.65, 4.96, 28.24], [3.09, 5.5, 26.96], [6.08, 4.08, 26.27], [3.23, 5.53, 24.93], [6.73, 5.53, 25.04], [1.36, 4.62, 24.64], [4.98, 6.46, 25.15], [6.24, 3.95, 23.71], [4.55, 8.4, 35.72], [0.26, 6.96, 34.51], [5.29, 9.83, 34.6], [7.07, 8.94, 34.64], [2.06, 7.85, 34.63], [4.57, 8.39, 33.36], [0.27, 6.95, 32.6], [4.58, 8.39, 31.42], [0.99, 8.39, 31.41], [2.76, 7.5, 31.42], [6.39, 9.27, 31.42], [0.27, 6.95, 30.21], [4.58, 8.38, 29.45], [0.26, 6.95, 28.25], [5.3, 9.83, 28.24], [7.07, 8.93, 28.25], [2.08, 7.83, 28.23], [4.59, 8.4, 27.0], [0.22, 6.95, 26.27], [4.54, 8.46, 25.02], [0.84, 8.44, 25.1], [2.7, 7.51, 25.03], [6.3, 9.34, 24.84], [0.11, 7.04, 23.71], [5.99, 11.28, 35.72], [1.69, 9.83, 34.51], [6.72, 12.71, 34.6], [1.32, 11.81, 34.64], [3.5, 10.72, 34.63], [6.01, 11.27, 33.36], [1.7, 9.82, 32.6], [6.02, 11.26, 31.42], [2.42, 11.26, 31.41], [4.2, 10.37, 31.42], [0.65, 12.15, 31.42], [1.71, 9.82, 30.21], [6.02, 11.26, 29.45], [1.7, 9.81, 28.28], [6.73, 12.68, 28.27], [1.32, 11.79, 28.27], [3.52, 10.71, 28.25], [6.02, 11.24, 27.06], [1.69, 9.79, 26.33], [5.95, 11.3, 24.86], [2.32, 11.28, 25.16], [4.14, 10.44, 24.99], [0.58, 12.12, 25.08], [1.57, 9.88, 23.88]], "relaxed_positions_A": [[1.79, 14.36, 7.48], [7.18, 1.79, 8.2], [1.8, 14.36, 10.14], [0.0, 1.79, 10.85], [1.8, 0.0, 13.17], [0.0, 1.8, 13.79], [1.8, 0.0, 15.86], [0.0, 1.8, 16.48], [1.74, 0.07, 18.73], [6.97, 2.05, 19.22], [1.89, 0.2, 23.09], [6.7, 1.46, 21.81], [1.79, 3.58, 7.48], [7.18, 5.38, 8.2], [1.8, 3.58, 10.14], [0.0, 5.38, 10.85], [1.8, 3.59, 13.17], [0.0, 5.39, 13.79], [1.8, 3.59, 15.86], [0.0, 5.39, 16.48], [1.79, 3.71, 18.62], [6.96, 5.26, 19.16], [0.78, 3.5, 22.81], [0.93, 5.64, 21.41], [1.79, 7.17, 7.48], [7.18, 8.97, 8.2], [1.8, 7.17, 10.14], [0.0, 8.97, 10.85], [1.8, 7.18, 13.17], [0.0, 8.98, 13.79], [1.8, 7.18, 15.86], [0.0, 8.98, 16.48], [1.73, 7.19, 18.66], [7.02, 8.91, 19.17], [2.13, 7.44, 22.99], [0.86, 9.13, 21.4], [1.79, 10.77, 7.48], [7.18, 12.56, 8.2], [1.8, 10.77, 10.14], [0.0, 12.56, 10.85], [1.8, 10.78, 13.17], [0.0, 12.57, 13.79], [1.8, 10.78, 15.86], [0.0, 12.57, 16.48], [1.73, 10.7, 18.6], [7.1, 12.46, 19.14], [2.43, 11.07, 22.49], [0.56, 12.69, 21.6], [5.38, 14.36, 7.48], [3.59, 1.79, 8.2], [5.39, 14.36, 10.14], [3.59, 1.79, 10.85], [5.39, 0.0, 13.17], [3.59, 1.8, 13.79], [5.39, 0.0, 15.86], [3.59, 1.8, 16.48], [5.37, 0.02, 18.67], [3.69, 1.95, 19.03], [5.83, 13.67, 23.22], [2.58, 2.07, 21.35], [5.38, 3.58, 7.48], [3.59, 5.38, 8.2], [5.39, 3.58, 10.14], [3.59, 5.38, 10.85], [5.39, 3.59, 13.17], [3.59, 5.39, 13.79], [5.39, 3.59, 15.86], [3.59, 5.39, 16.48], [5.13, 3.73, 20.23], [3.24, 5.65, 20.15], [4.45, 2.99, 22.83], [4.03, 5.67, 22.6], [5.38, 7.17, 7.48], [3.59, 8.97, 8.2], [5.39, 7.17, 10.14], [3.59, 8.97, 10.85], [5.39, 7.18, 13.17], [3.59, 8.98, 13.79], [5.39, 7.18, 15.86], [3.59, 8.98, 16.48], [5.11, 7.15, 19.31], [3.23, 8.96, 20.1], [6.09, 7.41, 21.87], [4.27, 9.1, 22.57], [5.38, 10.77, 7.48], [3.59, 12.56, 8.2], [5.39, 10.77, 10.14], [3.59, 12.56, 10.85], [5.39, 10.78, 13.17], [3.59, 12.57, 13.79], [5.39, 10.78, 15.86], [3.59, 12.57, 16.48], [5.18, 10.64, 18.99], [3.49, 12.49, 19.17], [5.96, 10.79, 21.6], [4.11, 12.9, 21.48], [0.26, 14.14, 35.73], [3.14, 12.69, 34.51], [0.99, 1.2, 34.6], [2.77, 0.3, 34.64], [4.95, 13.59, 34.63], [0.28, 14.13, 33.36], [3.15, 12.69, 32.6], [0.28, 14.12, 31.42], [3.87, 14.12, 31.42], [5.65, 13.23, 31.42], [2.1, 0.64, 31.42], [3.15, 12.68, 30.21], [0.28, 14.12, 29.46], [3.16, 12.69, 28.3], [1.01, 1.2, 28.29], [2.79, 0.3, 28.29], [4.98, 13.57, 28.28], [0.31, 14.1, 27.16], [3.11, 12.71, 26.37], [0.31, 14.12, 25.15], [3.86, 14.11, 25.19], [5.67, 13.27, 25.23], [2.11, 0.61, 25.11], [2.84, 12.77, 23.89], [1.69, 2.64, 35.73], [4.58, 1.2, 34.51], [2.43, 4.07, 34.6], [4.21, 3.18, 34.64], [6.39, 2.09, 34.63], [1.71, 2.63, 33.36], [4.59, 1.19, 32.6], [1.72, 2.63, 31.42], [5.31, 2.63, 31.42], [7.08, 1.74, 31.42], [3.53, 3.52, 31.42], [4.59, 1.19, 30.21], [1.72, 2.62, 29.46], [4.6, 1.19, 28.29], [2.43, 4.06, 28.25], [4.22, 3.18, 28.25], [6.42, 2.08, 28.27], [1.78, 2.62, 27.08], [4.61, 1.19, 26.33], [1.78, 2.59, 24.93], [5.46, 2.57, 25.16], [0.02, 1.72, 25.37], [3.66, 3.52, 24.74], [4.64, 1.08, 23.81], [3.13, 5.52, 35.73], [6.02, 4.07, 34.51], [3.86, 6.95, 34.6], [5.65, 6.05, 34.64], [0.64, 4.96, 34.63], [3.15, 5.51, 33.36], [6.03, 4.07, 32.6], [3.15, 5.5, 31.42], [6.75, 5.5, 31.42], [1.34, 4.61, 31.42], [4.97, 6.39, 31.42], [6.03, 4.06, 30.21], [3.16, 5.5, 29.46], [6.03, 4.07, 28.26], [3.87, 6.93, 28.22], [5.64, 6.04, 28.25], [0.66, 4.95, 28.24], [3.1, 5.49, 26.97], [6.09, 4.08, 26.28], [3.22, 5.54, 24.95], [6.71, 5.55, 25.05], [1.35, 4.58, 24.65], [4.96, 6.48, 25.2], [6.15, 3.96, 23.72], [4.57, 8.39, 35.73], [0.27, 6.95, 34.51], [5.3, 9.82, 34.6], [7.08, 8.93, 34.64], [2.08, 7.84, 34.63], [4.59, 8.38, 33.36], [0.28, 6.94, 32.6], [4.59, 8.38, 31.42], [1.0, 8.37, 31.42], [2.77, 7.49, 31.42], [6.41, 9.26, 31.42], [0.28, 6.94, 30.21], [4.59, 8.37, 29.46], [0.27, 6.93, 28.25], [5.31, 9.82, 28.25], [7.08, 8.91, 28.26], [2.09, 7.82, 28.25], [4.59, 8.39, 27.02], [0.23, 6.95, 26.28], [4.54, 8.48, 25.05], [0.85, 8.46, 25.15], [2.71, 7.52, 25.02], [6.31, 9.35, 24.86], [0.12, 7.08, 23.75], [6.0, 11.26, 35.73], [1.71, 9.82, 34.51], [6.74, 12.69, 34.6], [1.34, 11.8, 34.64], [3.51, 10.71, 34.63], [6.02, 11.25, 33.36], [1.72, 9.81, 32.6], [6.03, 11.25, 31.42], [2.43, 11.25, 31.42], [4.21, 10.36, 31.42], [0.66, 12.14, 31.42], [1.72, 9.81, 30.21], [6.03, 11.25, 29.46], [1.72, 9.8, 28.29], [6.75, 12.67, 28.29], [1.34, 11.78, 28.3], [3.54, 10.7, 28.27], [6.07, 11.22, 27.08], [1.75, 9.77, 26.35], [5.97, 11.3, 24.94], [2.36, 11.27, 25.21], [4.16, 10.45, 25.09], [0.6, 12.11, 25.14], [1.62, 9.89, 23.92]], "largest_force_eV_per_A": 0.033}, "notes_on_the_results": {"warnings": ["The joined cell has rearranged, moving an atom of Zr in ZrS by 2.0 Å, and another search could end elsewhere."]}, "run_times": ["structure search with the learned potential PET-MAD and D3 (216 atoms): 1,058 s on 16 vCPUs (AMD EPYC).", "r²SCAN+rVV10 relaxation of a slab in our DFT code, 3 runs (96 to 216 atoms): 143 to 1,158 s each on 16 vCPUs (AMD EPYC).", "r²SCAN+rVV10 single point of a slab in our DFT code (216 atoms): 241 s on 60 vCPUs (Intel Xeon).", "r²SCAN+rVV10 single point of a slab in our DFT code, 2 runs (96 to 120 atoms): 96 to 146 s each on 16 vCPUs (AMD EPYC, Intel Xeon)."]}